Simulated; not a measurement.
{"formula": "CaVF5", "space_group": "C2/c", "property": "electronic permittivity and Born charges", "method": {"name": "HSE06 perturbation theory, with the ions held, on the structure from r²SCAN+U (U = 1 eV on V), in its magnetic order", "program": "dft", "known_error": "In our tests of HSE06 on 15 magnetic insulators, beside four in which it gave no value or didn't finish, the electronic permittivity was typically 6% from the measured one, and no crystal's mean error was much over 10%, except in two compounds of Eu, whose values were 20 and 51% too high."}, "notes": ["The indices and the reflectance, at normal incidence, hold well below the gap and above the vibrations, and the polarisability is by Clausius and Mossotti's relation. A single permittivity is a mean over directions, and the single index and the reflectance follow from the mean electronic permittivity. The principal indices are listed lowest first, and the birefringence is their spread.", "Tensors have x along a and y in the plane of a and b, and a Born tensor is that of the atom at its site's listed position, with a row for each direction of the field. An element's sites are numbered in the structure's order.", "The structure's stability wasn't tested in HSE06.", "The remaining notes are on the crystal's structure and ground state.", "In our tests on five chlorides and bromides, the gap in r²SCAN with a U was up to 1.5 eV too narrow. We have tested no fluoride, whose gap may be several eV too narrow.", "r²SCAN+U can choose the wrong magnetic order, or give one to a crystal that really has none."], "structure": {"cell": {"a": 9.045, "b": 6.463, "c": 7.686, "beta": 115.29}, "sites": [["Ca", "4e", 0, 0.4536, 0.25], ["V", "4a", 0, 0, 0], ["F", "4e", 0, 0.0875, 0.25], ["F", "8f", 0.0119, 0.2956, 0.9686], ["F", "8f", 0.2304, 0.02, 0.6193]], "relaxed_in": "r²SCAN+U (U = 1 eV on V)", "starting_structure": "a calculated one from the Materials Project"}, "values": {"electronic_permittivity": 2.13, "refractive_index": 1.46, "principal_refractive_indices": [1.434, 1.461, 1.478], "birefringence": 0.044, "reflectance_below_the_gap": 0.035, "electronic_polarisability_Å3_per_formula_unit": 6.61, "electronic_permittivity_tensor": [[2.16, 0, 0.05], [0, 2.14, 0], [0.05, 0, 2.08]], "born_charges_e": [{"site": "Ca", "mean": 2.49, "tensor": [[2.59, 0, 0.12], [0, 2.51, 0], [0.13, 0, 2.36]]}, {"site": "V", "mean": 3.31, "tensor": [[3.47, -0.15, 0.27], [-0.07, 3.4, 0.05], [0.26, 0.15, 3.06]]}, {"site": "F1", "mean": -1.12, "tensor": [[-0.77, 0, 0.56], [0, -0.9, 0], [0.56, 0, -1.69]]}, {"site": "F2", "mean": -1.16, "tensor": [[-0.73, -0.12, 0.14], [-0.1, -1.82, 0.15], [0.14, 0.17, -0.94]]}, {"site": "F3", "mean": -1.18, "tensor": [[-1.92, -0.11, -0.61], [-0.07, -0.69, -0.05], [-0.61, -0.06, -0.93]]}]}, "ground_state": {"method": "r²SCAN+U", "program": "dft", "energy_above_hull_meV_per_atom": 0, "magnetic_order": "antiferromagnetic"}, "run_times": {"this_property": ["HSE06 single point (14 atoms, 30 k-points, spin-polarised): 9.5 min on 16 vCPUs (Intel Xeon).", "HSE06 DFPT permittivity and Born charges with their ground state (14 atoms, 30 k-points, further k-points of its own for the field's response, spin-polarised): 4.1 min on 32 vCPUs (Intel Xeon).", "Together these used 4.7 vCPU-hours."]}}